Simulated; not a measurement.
{"material": "amorphous SiO₂/largely crystalline HfO₂ with an oxide layer of 50% Ge and 50% Sr", "family": "dipole layers between amorphous silica and largely crystalline hafnia", "design": {"dopant": "Ge", "codopant": "Sr", "share": 50}, "added_cations_1e14_per_cm2": {"Ge": 3.63, "Sr": 3.63}, "method": "Learned potentials made this structure. NEP89 quenched the two films, and PET-MAD relaxed them, and then, with every mass set to 25 u, melted the middle of the stack at 5000 K, held it at 3200 K for 4.5 ps, cooled it to 1400 K in 9 ps and then to 100 K, and relaxed it. r²SCAN at 500 eV (PAW, Γ point, dipole correction) then relaxed it for up to 12 steps, towards 0.12 eV/Å. Atoms tagged 0 stayed where the potentials put them, and those tagged 2 moved as one body. The undoped stacks' and crystalline oxides' values were calculated beforehand in the DFT code, with the same PAW files. A threshold shift is the vacuum step of a blank, which is the same stack with a layer of HfO₂, less this stack's.", "check_against_measurements": "This method missed its check: for six elements, differences between mean shifts were 0.32 V off, where 0.25 was allowed and predicting no change gives 0.44. That supports a large change's direction, and not its size. The other quantities are unchecked. No measured shift was compared for Ge. Measured with Sr alone, in other stacks: the most negative of five caps of unknown dose (Kirsch et al., Applied Physics Letters, 2008), whose shifts were 0.25 to 0.6 V in size (Sivasubramani et al., VLSI Symposium 2007).", "limits": "There is no silicon channel, gate metal or fixed charge, and the layer was put at the interface by hand. The potentials have no explicit long-range electrostatics. PET-MAD's energies favour large dipoles more than r²SCAN's do, so it probably exaggerates differences between layers. The slab's free faces can set its gap. The melt's height is fixed by an assumed volume for each oxide, which the added thickness mostly repeats.", "note": "This is one small glass. Its step scatters from glass to glass by 0.6 to 1.2 V, depending on the layer, so only the mean of many is a prediction. A state's shares are as the DFT code divides it among the atoms, and another division would give other shares.", "zero_of_the_shifts": "The blank only adds HfO₂ to HfO₂, which should shift nothing, yet its vacuum step lies 0.26 ± 0.05 V from that of the stack with no layer, for an unknown cause. So the zero of these shifts is unsure by about that much, and those from the blank were mostly more negative than the measured ones.", "threshold_shift_of_all_cells_V": {"mean": -0.64, "standard_error": 0.074, "cells": 128, "mean_from_the_stack_with_no_layer": -0.375}, "r2SCAN": {"vacuum_step_hafnia_less_silica_eV": -0.546, "slab_gap_eV": 4.311, "highest_filled_state_shares": {"Si": 0.0, "O": 0.94, "Hf": 0.04, "Ge": 0.0, "Sr": 0.01}, "lowest_empty_state_shares": {"Si": 0.08, "O": 0.58, "Hf": 0.2, "Ge": 0.1, "Sr": 0.04}, "threshold_shift_V": -0.994, "largest_force_left_eV_per_angstrom": 0.078, "dopants": {"Ge": {"effective_coordination_number": 4.38, "oxygen_bond_angstrom": 1.801, "share_of_its_oxygens_on_Si": 0.35, "share_of_its_oxygens_on_Hf": 0.59}, "Sr": {"effective_coordination_number": 5.82, "oxygen_bond_angstrom": 2.566, "share_of_its_oxygens_on_Si": 0.48, "share_of_its_oxygens_on_Hf": 0.57}}, "Si_O_Si_bridges": 43, "oxygens_on_one_Si": 11, "O_O_bonds": 0}, "structure_from_the_learned_potentials": {"cell_angstrom": [10.5, 10.5, 30.0], "elements": "Si O Si O O O O Si Si Si O Si Si O O O O O Si O O O Si Si O O Si O O Si Si O Si O O O O O Si O O Si O O O O O Si Si O O O O Si Si O O O O O O Si Si O O O O Si O Si O O O Hf Hf O Hf Hf O Hf Hf O O O O O O O O O Hf Hf Hf O O O O O O O Hf Hf Hf Hf O O O O Hf O O O Hf O O Hf O O O O O Hf O O O O O Hf O O O O Hf O Hf Hf Hf Hf O O O O O Hf O O Ge O O O Sr O Sr Ge O O O O Sr O O Ge Sr Ge", "tags": "11111001000011011001110101010110000100111000010100101100000111001011101122211121121121111122211112121112121211111212221211212212111211111211122111111111111111111111", "positions_angstrom": [[6.71, 5.639, 10.116], [7.627, 0.891, 12.428], [1.622, 4.082, 10.988], [1.748, 2.857, 12.026], [7.11, 10.4, 10.074], [4.228, 0.771, 6.4], [3.615, 0.023, 8.754], [0.24, 6.609, 10.554], [8.544, 1.323, 6.516], [1.654, 8.799, 7.02], [7.317, 7.693, 6.497], [6.32, 3.353, 6.552], [9.564, 7.026, 13.121], [6.967, 4.069, 9.892], [10.498, 6.438, 8.941], [7.288, 5.69, 11.678], [9.522, 7.248, 11.458], [3.289, 8.769, 6.851], [4.272, 9.977, 7.369], [0.897, 9.929, 12.252], [10.412, 1.53, 12.743], [5.988, 8.598, 16.122], [1.027, 1.058, 6.231], [5.82, 2.989, 9.567], [3.034, 5.487, 8.417], [5.769, 1.907, 10.757], [7.544, 6.204, 7.139], [1.56, 7.526, 10.879], [8.376, 9.32, 8.38], [3.999, 10.162, 13.167], [8.001, 4.536, 12.687], [3.107, 3.1, 7.526], [0.102, 6.146, 7.361], [7.594, 2.522, 5.967], [7.888, 10.376, 6.1], [8.622, 3.211, 11.975], [9.104, 5.886, 6.832], [1.35, 9.315, 8.561], [1.425, 1.026, 12.004], [9.405, 0.859, 10.5], [0.382, 5.11, 11.213], [2.081, 4.222, 8.061], [1.308, 1.248, 7.836], [0.946, 4.78, 7.054], [2.177, 1.953, 5.453], [2.913, 5.092, 11.113], [8.712, 1.345, 8.16], [6.417, 0.548, 11.369], [7.343, 9.203, 7.1], [6.665, 4.953, 6.559], [6.922, 4.22, 13.876], [1.139, 9.95, 5.973], [5.251, 10.202, 12.097], [3.872, 5.219, 9.822], [8.544, 0.18, 9.284], [5.803, 9.532, 7.492], [6.145, 2.661, 8.03], [0.892, 7.412, 6.711], [7.179, 6.339, 8.718], [9.257, 5.374, 13.359], [1.46, 3.628, 9.437], [9.014, 1.604, 11.927], [2.012, 0.276, 8.948], [4.918, 3.121, 5.715], [2.9, 0.846, 12.824], [10.025, 1.533, 5.871], [1.743, 0.875, 10.395], [4.6, 7.986, 16.74], [4.404, 3.703, 9.679], [3.613, 2.255, 6.226], [5.151, 6.142, 10.196], [4.574, 0.108, 14.604], [2.054, 9.687, 22.698], [9.06, 8.016, 23.829], [0.321, 5.579, 22.22], [0.336, 8.932, 20.523], [9.04, 2.667, 21.607], [7.261, 0.308, 19.348], [9.07, 4.59, 22.726], [2.257, 2.823, 17.76], [5.52, 7.924, 20.031], [7.311, 6.771, 23.956], [7.228, 6.34, 20.074], [7.445, 1.104, 21.416], [5.558, 1.624, 23.403], [1.008, 6.135, 16.257], [7.259, 8.931, 20.317], [0.619, 9.55, 15.797], [0.476, 1.256, 17.708], [5.121, 4.565, 18.955], [3.801, 0.288, 23.236], [7.302, 0.288, 23.247], [5.558, 8.024, 23.822], [3.747, 1.126, 21.441], [9.126, 4.56, 18.618], [5.481, 9.787, 18.718], [3.363, 4.617, 17.004], [3.813, 9.21, 24.539], [3.971, 6.903, 15.662], [9.061, 1.62, 23.419], [0.268, 0.309, 19.551], [9.325, 2.744, 17.726], [3.878, 0.411, 19.528], [3.821, 5.582, 22.219], [3.827, 6.385, 20.324], [2.06, 1.624, 23.401], [1.982, 9.848, 18.786], [2.049, 7.117, 22.022], [6.998, 4.912, 18.48], [3.839, 3.642, 21.27], [3.661, 9.304, 16.776], [3.276, 8.691, 13.028], [2.067, 2.719, 21.6], [5.571, 4.596, 22.716], [8.781, 2.95, 15.702], [0.3, 0.286, 23.246], [5.551, 7.116, 22.016], [3.81, 6.769, 23.959], [9.123, 9.77, 18.928], [0.306, 9.206, 24.547], [3.812, 8.988, 20.455], [5.424, 0.288, 16.534], [7.3, 9.209, 24.547], [2.142, 4.436, 19.141], [2.07, 4.594, 22.717], [0.311, 6.765, 23.965], [7.316, 3.706, 21.059], [7.326, 5.58, 22.218], [0.287, 3.644, 21.212], [3.864, 1.272, 17.626], [9.072, 1.786, 19.544], [5.56, 9.689, 22.687], [1.927, 0.003, 16.666], [0.315, 6.353, 20.253], [0.41, 5.672, 18.211], [9.116, 7.897, 19.995], [5.578, 2.656, 21.573], [2.057, 8.019, 23.827], [2.263, 6.86, 18.424], [9.484, 7.184, 18.154], [0.294, 1.131, 21.413], [9.064, 7.113, 22.021], [9.054, 9.683, 22.701], [2.069, 7.954, 20.108], [7.269, 3.05, 17.765], [2.599, 4.729, 14.352], [2.616, 5.713, 15.753], [2.149, 1.917, 15.82], [4.937, 7.145, 18.13], [8.491, 7.763, 14.042], [0.394, 3.565, 14.481], [7.294, 0.398, 17.27], [3.907, 2.732, 14.169], [1.619, 8.39, 12.432], [6.814, 5.157, 16.423], [0.537, 3.768, 17.202], [2.157, 1.839, 19.612], [5.6, 1.585, 19.791], [8.951, 8.908, 16.365], [5.823, 2.236, 15.613], [0.638, 7.364, 13.489], [7.077, 3.446, 15.823], [6.322, 6.701, 14.427], [3.592, 5.472, 18.736]]}, "structure_after_r2SCAN": {"cell_angstrom": [10.5, 10.5, 30.0], "elements": "Si O Si O O O O Si Si Si O Si Si O O O O O Si O O O Si Si O O Si O O Si Si O Si O O O O O Si O O Si O O O O O Si Si O O O O Si Si O O O O O O Si Si O O O O Si O Si O O O Hf Hf O Hf Hf O Hf Hf O O O O O O O O O Hf Hf Hf O O O O O O O Hf Hf Hf Hf O O O O Hf O O O Hf O O Hf O O O O O Hf O O O O O Hf O O O O Hf O Hf Hf Hf Hf O O O O O Hf O O Ge O O O Sr O Sr Ge O O O O Sr O O Ge Sr Ge", "tags": "11111001000011011001110101010110000100111000010100101100000111001011101122211121121121111122211112121112121211111212221211212212111211111211122111111111111111111111", "positions_angstrom": [[6.697, 5.659, 10.095], [7.616, 0.934, 12.406], [1.601, 4.114, 10.966], [1.7, 2.88, 11.984], [7.107, 10.425, 10.041], [4.228, 0.771, 6.4], [3.615, 0.023, 8.754], [0.266, 6.643, 10.526], [8.544, 1.323, 6.516], [1.654, 8.799, 7.02], [7.317, 7.693, 6.497], [6.32, 3.353, 6.552], [9.561, 7.122, 13.012], [6.948, 4.082, 9.9], [10.498, 6.438, 8.941], [7.334, 5.774, 11.599], [9.535, 7.323, 11.357], [3.289, 8.769, 6.851], [4.272, 9.977, 7.369], [0.862, 9.942, 12.145], [10.398, 1.529, 12.726], [6.019, 8.802, 15.748], [1.027, 1.058, 6.231], [5.811, 3.0, 9.562], [3.034, 5.487, 8.417], [5.76, 1.929, 10.76], [7.544, 6.204, 7.139], [1.601, 7.536, 10.822], [8.376, 9.32, 8.38], [3.994, 10.207, 13.004], [8.015, 4.599, 12.594], [3.107, 3.1, 7.526], [0.102, 6.146, 7.361], [7.594, 2.522, 5.967], [7.888, 10.376, 6.1], [8.672, 3.262, 11.929], [9.104, 5.886, 6.832], [1.35, 9.315, 8.561], [1.382, 1.039, 11.95], [9.392, 0.874, 10.493], [0.377, 5.15, 11.212], [2.081, 4.222, 8.061], [1.308, 1.248, 7.836], [0.946, 4.78, 7.054], [2.177, 1.953, 5.453], [2.907, 5.093, 11.096], [8.712, 1.345, 8.16], [6.424, 0.564, 11.336], [7.343, 9.203, 7.1], [6.665, 4.953, 6.559], [6.857, 4.284, 13.684], [1.139, 9.95, 5.973], [5.257, 10.15, 11.954], [3.866, 5.23, 9.816], [8.544, 0.18, 9.284], [5.803, 9.532, 7.492], [6.145, 2.661, 8.03], [0.892, 7.412, 6.711], [7.179, 6.339, 8.718], [9.208, 5.491, 13.301], [1.433, 3.652, 9.422], [9.012, 1.641, 11.908], [2.012, 0.276, 8.948], [4.918, 3.121, 5.715], [2.895, 0.867, 12.653], [10.025, 1.533, 5.871], [1.694, 0.932, 10.343], [4.633, 8.192, 16.362], [4.397, 3.711, 9.679], [3.613, 2.255, 6.226], [5.139, 6.153, 10.178], [4.601, 0.289, 14.361], [2.103, 9.947, 22.266], [9.109, 8.276, 23.396], [0.37, 5.839, 21.788], [0.387, 9.176, 20.129], [9.096, 2.927, 21.18], [7.326, 0.561, 18.953], [9.119, 4.85, 22.294], [2.342, 3.052, 17.362], [5.574, 8.173, 19.614], [7.36, 7.031, 23.524], [7.286, 6.596, 19.67], [7.486, 1.386, 20.994], [5.608, 1.884, 22.971], [1.072, 6.295, 15.868], [7.305, 9.188, 19.903], [0.722, 9.77, 15.338], [0.505, 1.438, 17.288], [5.147, 4.78, 18.595], [3.85, 0.548, 22.803], [7.352, 0.548, 22.815], [5.607, 8.284, 23.39], [3.794, 1.399, 21.02], [9.192, 4.771, 18.216], [5.531, 10.046, 18.303], [3.436, 4.823, 16.618], [3.862, 9.47, 24.106], [4.029, 7.097, 15.286], [9.11, 1.88, 22.986], [0.327, 0.534, 19.157], [9.394, 2.942, 17.341], [3.909, 0.644, 19.136], [3.87, 5.842, 21.786], [3.87, 6.64, 19.905], [2.109, 1.884, 22.968], [2.03, 10.064, 18.399], [2.098, 7.377, 21.59], [7.048, 5.055, 18.205], [3.883, 3.903, 20.854], [3.68, 9.485, 16.434], [3.276, 8.738, 12.922], [2.111, 2.984, 21.179], [5.62, 4.856, 22.283], [8.792, 3.132, 15.355], [0.349, 0.546, 22.814], [5.6, 7.376, 21.584], [3.86, 7.029, 23.527], [9.181, 10.004, 18.533], [0.355, 9.466, 24.115], [3.866, 9.23, 20.047], [5.492, 0.475, 16.231], [7.349, 9.469, 24.115], [2.192, 4.664, 18.748], [2.119, 4.854, 22.285], [0.36, 7.025, 23.533], [7.362, 3.983, 20.559], [7.375, 5.84, 21.786], [0.331, 3.912, 20.783], [3.881, 1.482, 17.239], [9.143, 2.009, 19.158], [5.609, 9.949, 22.254], [1.981, 0.227, 16.263], [0.377, 6.609, 19.82], [0.445, 5.884, 17.803], [9.17, 8.145, 19.569], [5.616, 2.912, 21.138], [2.106, 8.279, 23.395], [2.333, 7.084, 17.993], [9.551, 7.425, 17.735], [0.347, 1.4, 20.996], [9.113, 7.373, 21.588], [9.103, 9.943, 22.269], [2.118, 8.196, 19.668], [7.326, 3.195, 17.46], [2.684, 4.911, 13.972], [2.684, 5.904, 15.36], [2.203, 2.154, 15.424], [5.003, 7.364, 17.742], [8.493, 7.948, 13.841], [0.468, 3.735, 14.23], [7.393, 0.604, 16.883], [3.966, 2.88, 13.8], [1.622, 8.428, 12.36], [6.857, 5.313, 16.15], [0.601, 3.958, 16.821], [2.187, 2.072, 19.206], [5.636, 1.821, 19.375], [9.014, 9.2, 15.983], [5.822, 2.399, 15.345], [0.637, 7.394, 13.386], [7.08, 3.597, 15.561], [6.376, 6.836, 14.194], [3.636, 5.698, 18.338]]}, "run_times": ["melt and quench of 2 cells with the learned potential PET-MAD, 64 runs (164 atoms): 3,518 to 6,139 s each on 4 vCPUs (AMD EPYC).", "r²SCAN relaxation, 128 runs (164 atoms): 112 to 991 s each on 16 vCPUs (AMD EPYC, Intel Xeon).", "HSE06 single point, 4 runs (164 atoms): 433 to 729 s each on 16 vCPUs (AMD EPYC, Intel Xeon)."]}